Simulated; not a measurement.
{"formula": "MgCr4S8", "space_group": "F-43m", "property": "plasma frequency and Fermi velocity", "method": {"name": "r²SCAN", "program": "The DFT code and BoltzTraP2 26.3.1", "known_error": "In our tests on 28 metals, its plasma frequencies missed the measured ones by 13% in the median and were mostly too high, most of all in the magnets Fe and FeSn, at 1.7 and 2.6 times the measured."}, "notes": ["BoltzTraP2 interpolated the bands from 84 irreducible k-points. The sums over the Fermi surface are at 300 K, without spin–orbit coupling. The plasma frequency is Drude's, unscreened. All electrons are taken to have one mean free path λ, which isn't calculated. Correlations that make electrons heavier are left out.", "These are the figures of the magnetic order that is given, and can change much with that order.", "The remaining notes are on the crystal's structure and ground state.", "Without a U, r²SCAN can turn an insulating sulfide or selenide with moments into a metal, as r²SCAN did GaV₄S₈ in our tests, though most such metals had no gap in HSE06 either.", "r²SCAN can give a metal moments that are too large, or that the real one lacks, and can choose the wrong order."], "caution": "Some of these results are doubtful; see the notes after them.", "structure": {"cell": {"a": 9.926}, "sites": [["Mg", "4a", 0, 0, 0], ["Cr", "16e", 0.3817, 0.3817, 0.3817], ["S", "16e", 0.1383, 0.1383, 0.1383], ["S", "16e", 0.6197, 0.6197, 0.6197]], "relaxed_in": "r²SCAN", "starting_structure": "a calculated one from the Materials Project"}, "values": {"plasma_frequency_eV": 0.42, "rms_fermi_velocity_1e5_m_per_s": 0.99, "resistivity_times_mean_free_path_1e-16_ohm_m2": 357, "spin_polarisation_of_current_percent": 100}, "ground_state": {"method": "r²SCAN", "program": "dft", "energy_above_hull_meV_per_atom": 81, "magnetic_order": "ferromagnetic"}, "notes_on_the_results": {"notes": ["The mean plasma frequency is 0.42 eV for the majority spin and 0.00 eV for the minority spin, which add in squares. In these sums the two spins have 0.13 and 0.00 states per eV and atom. With one relaxation time, the current's spin polarisation is 100%, in favour of the majority spin.", "In this method it has few carriers, whose number rests on a slight overlap of the bands, so these figures are only rough.", "The remaining notes are on the crystal's structure and ground state.", "The Cr ions lie on a symmetry axis and, by a rough count from the net moment, may have their d level partly filled, and no run started from a Jahn–Teller distortion that alternates from ion to ion. So r²SCAN could have missed a gap that needs such a distortion, or an order of the orbitals or charges."]}, "run_times": {"this_property": ["r²SCAN single point with band energies, 5 runs (13 atoms, 7×7×7 k-mesh, spin-polarised): from 12 s (bands at 20 k-points) to 72 s (bands at 320 k-points) on 16 vCPUs, summing to 2.7 min.", "BoltzTraP2, band interpolation and Boltzmann transport, 3 runs (13 atoms, 8 bands): from 3 s (20 irreducible k-points) to 3 s (84 irreducible k-points) on 4 vCPUs (AMD EPYC), summing to 9 s.", "Together these used 44 vCPU-minutes."]}}